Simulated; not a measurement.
{"formula": "HgCd2O3", "space_group": "R-3m", "property": "point defect", "of": {"defect": "Li on Cd's site"}, "method": {"name": "r²SCAN supercell at one k-point, searched from several starting structures in PBEsol, relaxed in VASP, given its energies by single points in our DFT code, corrected for its size, and set against HSE06's band edges", "program": "VASP 6.6.1 for the supercells' structures, with our DFT code for their energies, our DFT code for the band edges and the permittivity, and pydefect 0.10.1 for the correction", "known_error": "Twenty-four acceptors' levels were 0.26 eV from measured ones on average, and mostly too deep; formation energies were 0.5 eV off for Schottky and Frenkel pairs, nearly all in halides, and a like calculation of neutral oxygen vacancies was 0.8 eV off. All those tests but the oxygen vacancies' had VASP's energies for the supercells, and not our DFT code's. The cells weren't relaxed again in our DFT code, which would usually change the energies only slightly."}, "notes": ["Charges from +1 to −1 were calculated, in a supercell of 54 atoms whose images lie 10.3 Å apart. There, at one mean-value k-point, away from Γ, VASP relaxed ten defect structures with PBEsol, and then, with r²SCAN, the best at each charge that the defect held. A relaxation stops, often at its first step in the second functional, once it is predicted to gain under 4 meV more in the first or 8 meV in the second, and that gain is counted. One that runs out of steps may have up to 50 meV left. The size correction (after Kumagai and Oba) uses a static permittivity of 11.8 to 12.6 by axis.", "Only the nearest neighbours are listed, so longer bonds may be left out.", "The remaining notes are on the crystal's structure and ground state.", "The gap of an oxide of Zn, Cd, In or tetravalent Sn in r²SCAN is often half the real one."], "caution": "Some of these results are doubtful; see the notes after them.", "values": {"host_band_gap_eV": 1.31, "stable_charges": null, "transition_levels": [{"charges": "0/-1", "above_valence_band_eV": null, "below_conduction_band_eV": null}], "formation_energy_with_fermi_level_at_valence_band_top_eV": {"+1": null, "0": 2.16, "-1": 2.31}, "formation_energy_with_fermi_level_in_mid_gap_eV": null, "growth_for_these_energies": {"chemical_potentials_from_elements_at_0_K_eV": {"Li": -2.8, "Cd": -1.61}, "in_equilibrium_with": ["the phases into which the crystal would decompose, in its place", "elemental Hg", "solid CdO from the Materials Project", "solid HgCdO₂ from the Materials Project", "solid Li₂HgO₂ from our own calculations"]}}, "structure": {"cell": {"a": 3.42, "c": 26.827}, "sites": [["Hg", "3a", 0, 0, 0], ["Cd", "6c", 0, 0, 0.2161], ["O", "3b", 0, 0, 0.5], ["O", "6c", 0, 0, 0.0736]], "relaxed_in": "r²SCAN", "starting_structure": "a calculated one from the Alexandria database"}, "ground_state": {"method": "r²SCAN", "program": "our DFT code", "energy_above_hull_meV_per_atom": 7, "magnetic_order": "none"}, "notes_on_the_results": {"notes": ["Aligned by the mean electrostatic potential, HSE06's valence-band top lies 0.66 eV below r²SCAN's, and its conduction-band bottom 0.26 eV above r²SCAN's, whose gap is 0.39 eV with the supercell's settings. These values leave out spin–orbit coupling, which widens the ground state's gap by 0.03 eV. Unless it is said below, a deep level stays put while those edges move, so its depth changes by that edge's shift.", "The formation energies and levels are from single points in our DFT code with r²SCAN, at the same k-point, on the structures that VASP relaxed: the perfect cell's and the defect's at charges of +1 and −1. The elements' energies are our DFT code's too, as the chemical potentials are. The structures, the spins, the orbitals that decide which states count and the band masses are VASP's. So are r²SCAN's own gap and band edges above.", "At a charge of −1, it has 3 O at 2.03 Å, where Cd had 6 O at 2.30 to 2.38 Å (of which 3 O are now 2.67 Å away), and lies 0.3 Å off the site.", "At a charge of +1 it or the atoms near it can rearrange, but the best such structure that was found didn't come out stable: it has 5 O at 2.00 to 2.14 Å, where Cd had 6 O at 2.30 to 2.38 Å (of which 1 O is now 2.89 Å away), and lies 0.5 Å off the site, and 2 O atoms have moved 0.9 to 1.0 Å off their sites, and two O have formed a bond of 1.54 Å.", "By these energies the crystal can't form from O₂ at 1000 K and 1 bar (−1.10 eV for O), so, of the growths that its competing phases allow, the one that needs the least of that gas is taken, whether or not it is the best. These energies put the crystal 7 meV per atom above its competing phases of other formulas, which is within the functional's error, so it is taken as level with them, which narrows the chemical potentials' range or fixes them.", "With two or more holes, this defect may have a lower structure than the search found, since two O atoms can then bond, and not every pair was tried. So the values that this is likeliest to change aren't given, and the others are for the structures that were found."]}, "run_times": {"this_property": ["Our DFT code, r²SCAN single point, 4 runs: from 15 s (6 atoms, 98 k-points) to 84 s (54 atoms, 1 k-point, charged cell) on 4 vCPUs (Intel Xeon), summing to 2.8 min.", "Our DFT code, HSE06 single point with band energies, 2 runs (6 atoms, 169 k-points): 24 s (bands at 1 k-point) and 40 s (bands at 3 k-points) on 16 vCPUs (AMD EPYC).", "Our DFT code, r²SCAN single point with band energies (6 atoms, 432 k-points, bands at 4 k-points): 6 s on 4 vCPUs (AMD EPYC).", "Our DFT code, r²SCAN DFPT Γ-point phonons, permittivity and Born charges with their ground state (6 atoms, 512 k-points, 1,352-point k-mesh for the density and further k-points of its own for the field's response): 15 min on 4 vCPUs (Intel Xeon Platinum 8488C).", "pydefect, finite-size charge corrections, 11 runs: 2 s each on 4 vCPUs, summing to 22 s.", "Its runs, timed or not, include those on the perfect crystal, and any on an element, but not those behind its hull of competing phases."]}}